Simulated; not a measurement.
{"formula": "YScWO6", "space_group": "P-31c", "property": "Seebeck coefficient against doping and temperature", "of": {"carriers": "holes"}, "method": {"name": "Boltzmann equation at a constant relaxation time, on r²SCAN's bands with spin–orbit coupling", "program": "The DFT code and BoltzTraP2 26.3.1", "known_error": "In our only tests with gaps over 1 eV in r²SCAN, on three oxides and TiCoSb, whose gaps reach 2.2 eV, it fell short of all 14 measured coefficients, typically by a third. Our checks add no k-points between the lines that a note describes, so a value can occasionally be off by several times what they show, above all where many bands cross near an edge, as in a supercell."}, "notes": ["Each mass is that of one parabolic band with as many holes and the same conductivity or Seebeck coefficient.", "The values without an axis are for grains of all orientations side by side.", "While one sign of carrier conducts, the coefficient depends on how the relaxation time changes with energy, and not on its length. The second set of values has scattering in proportion to the density of states, which in doped crystals missed measurements by more, nearly always falling short, and sometimes had the wrong sign.", "Doping only moves the Fermi level in the static crystal's bands, which is crude at 10²¹ per cm³. Phonon drag and polarons are left out, and whether the crystal can be so doped or so heated isn't calculated.", "The remaining notes are on the crystal's structure and ground state.", "In a wide-gap oxide of Ti, V, Nb, Ta, Mo or W, the gap in r²SCAN is typically 0 to 15% below the measured edge of absorption, by our tests.", "With spin–orbit coupling a gap in r²SCAN is usually too narrow, so it needn't be nearer the real one than the gap without."], "caution": "Some of these results are doubtful; see the notes after them.", "structure": {"cell": {"a": 5.259, "c": 9.581}, "sites": [["Y", "2b", 0, 0, 0], ["Sc", "2c", "1/3", "2/3", 0.25], ["W", "2d", "2/3", "1/3", 0.25], ["O", "12i", 0.0248, 0.3685, 0.6385]], "relaxed_in": "r²SCAN", "starting_structure": "a calculated one from the Alexandria database"}, "values": {"net_doping_per_cm3": [1e+18, 1e+19, 1e+20, 1e+21], "seebeck_coefficient_microvolt_per_K": {"300 K": [794, 596, 398, 205], "600 K": [858, 659, 461, 263], "900 K": [887, 689, 490, 292]}, "seebeck_coefficient_with_scattering_by_density_of_states_microvolt_per_K": {"300 K": [762, 564, 366, 178], "600 K": [846, 648, 449, 254], "900 K": [882, 683, 485, 287]}, "seebeck_coefficient_by_axis_microvolt_per_K": {"a": {"300 K": [783, 584, 386, 193], "600 K": [847, 648, 450, 252], "900 K": [883, 684, 486, 288]}, "c": {"300 K": [805, 606, 408, 214], "600 K": [866, 668, 469, 271], "900 K": [890, 692, 494, 294]}}, "conductivity_over_relaxation_time_1e18_per_ohm_m_s": {"300 K": [0.006, 0.06, 0.59, 5.6], "600 K": [0.0045, 0.045, 0.45, 4.3], "900 K": [0.0037, 0.037, 0.37, 3.6]}, "conductivity_over_relaxation_time_by_axis_1e18_per_ohm_m_s": {"a": {"300 K": [0.0042, 0.042, 0.42, 3.8], "600 K": [0.0029, 0.029, 0.29, 2.7], "900 K": [0.0023, 0.023, 0.23, 2.2]}, "c": {"300 K": [0.0095, 0.095, 0.95, 9.1], "600 K": [0.0078, 0.078, 0.77, 7.6], "900 K": [0.0066, 0.066, 0.66, 6.5]}}, "fermi_level_below_the_valence_band_top_eV": {"300 K": [-0.18, -0.13, -0.07, 0.0], "600 K": [-0.42, -0.3, -0.18, -0.06], "900 K": [-0.67, -0.49, -0.31, -0.13]}, "conductivity_mass_in_electron_masses": {"300 K": [4.7, 4.7, 4.7, 5.1], "600 K": [6.3, 6.3, 6.3, 6.5], "900 K": [7.6, 7.6, 7.6, 7.8]}, "seebeck_mass_in_electron_masses": {"300 K": [10, 10, 10, 10], "600 K": [8.4, 8.4, 8.4, 8.2], "900 K": [7.0, 7.0, 7.0, 6.9]}, "highest_power_factor_over_relaxation_time_1e10_W_per_m_K2_s": {"300 K": 23, "600 K": 30, "900 K": 31}, "doping_at_that_power_factor_per_cm3": {"300 K": 1e+21, "600 K": 1e+21, "900 K": 1e+21}, "seebeck_coefficient_at_that_power_factor_microvolt_per_K": {"300 K": 205, "600 K": 263, "900 K": 292}, "gap_of_these_bands_eV": 3.65}, "ground_state": {"method": "r²SCAN", "program": "dft", "energy_above_hull_meV_per_atom": 33, "magnetic_order": "none"}, "notes_on_the_results": {"notes": ["The bands have a gap of 3.65 eV, against a gap of 3.77 eV without spin–orbit coupling.", "Within 0.3 eV of their top, the valence bands have maxima at M (3 valleys), at Γ (one valley, shared by 2 bands, 0.01 eV lower), at Γ (one valley, 0.06 eV lower), at a point near k = (0.67, −0.33, 0.31) (2 valleys, 0.17 eV lower) and further off at other points. Here k is in the reciprocal axes of the conventional cell. Valleys with a barrier of under 15 meV between them count as one. Where two bands cross, the interpolation can make the crossing look like a valley.", "The sums count the calculated bands' states within 1.2 eV of the band edges, with BoltzTraP2's limit on the Fermi function's argument (fd._FD_XMAX) set to 60. For the second set, our script finds the mean squared velocity at each energy in bins of 0.005 meV, on up to eight randomly shifted k-meshes.", "BoltzTraP2 interpolated the bands from 312 k-points that symmetry leaves distinct, and misses further points near the edges by about 1 meV. The crystal's lattice planes lie up to 9.6 Å apart, so each k-point near a band edge was put on a line of 16 across the zone, at right angles to those planes. As a check, the sums were repeated with lines of half as many, and with a Fourier series that is smoother from one line to the next, each time with other random shifts. That changes the given tables of Seebeck coefficients and conductivities by 3% or less, with a coefficient's size taken as at least 86 μV/K and at most 500.", "The highest power factor is sought among the dopings of 10¹⁷ to 10²¹ per cm³ that give the coefficient the carriers' own sign, and leave the Fermi level within 0.5 eV of the gap. At 300, 600 and 900 K it is still rising at one of those limits."]}, "run_times": {"this_property": ["r²SCAN+SOC single point with band energies, 2 runs (18 atoms, 48 k-points): 16 s (bands at 28 k-points) and 30 s (bands at 99 k-points) on 16 vCPUs (Intel Xeon).", "r²SCAN+SOC single point with band energies (18 atoms, 48 k-points, bands at 223 k-points): 65 s on 16 vCPUs (Intel Xeon).", "BoltzTraP2, band interpolation and Boltzmann transport, 3 runs (18 atoms, 19 bands): from 28 s (160 irreducible k-points) to 33 s (312 irreducible k-points) on 4 vCPUs (AMD EPYC), summing to 91 s.", "BoltzTraP2, band interpolation and search for valleys (18 atoms, 19 bands, 95 irreducible k-points): 2 s on 4 vCPUs (AMD EPYC).", "Together these used 36 vCPU-minutes."]}}